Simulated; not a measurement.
{"formula": "Ti4V2O9", "space_group": "Cc", "property": "shifts of the vibrations at Γ with pressure", "method": {"name": "harmonic modes at Γ, from force constants by displacements in r²SCAN+U, in cells with 2% less and more volume, with the shape and atoms relaxed, in the same magnetic order", "program": "The DFT code, with our own scripts for the modes and their slopes", "known_error": "We haven't tested a magnet's slopes against measurement, but in 14 insulators without moments, half of 62 measured slopes, all under 10 cm⁻¹ per GPa, were met within 0.4."}, "notes": ["A Grüneisen parameter is −d ln ν/d ln V, and a slope is that times the frequency over the bulk modulus, both at zero pressure and 0 K.", "In our tests, two codes' Grüneisen parameters differed by up to 0.15 for lines above 170 cm⁻¹, and mostly by up to 0.4 for those from 90 to 150, and none under 90 was compared. For a line near 90 cm⁻¹ that pressure softens fast, they were −5.9 and −4.4.", "Polar modes are taken at their transverse frequencies.", "The cell's angles change too, so the axes' changes needn't add up to the volume's.", "The remaining notes are on the crystal's structure and ground state.", "In our tests on oxides, the gap in r²SCAN with a U missed measured ones by 0.5 eV on average, and was about as often too wide as too narrow.", "r²SCAN+U can choose the wrong magnetic order, or give one to a crystal that really has none.", "With a U, an order of the d orbitals can distort a crystal far more than it really does."], "values": {"highest_mode_slope_cm-1_per_GPa": 2.4, "highest_mode_gruneisen_parameter": 0.7, "least_gruneisen_parameter_of_modes_from_50_cm-1": -0.1, "modes": [{"frequency_cm-1": 95, "symmetry": "A′", "allowed_in": "Raman and infrared", "gruneisen_parameter": 1.5, "slope_cm-1_per_GPa": 0.7, "kinetic_energy_and_motion": "Ti 51%, O 26%, V 23%"}, {"frequency_cm-1": 96, "symmetry": "A″", "allowed_in": "Raman and infrared", "gruneisen_parameter": 1.2, "slope_cm-1_per_GPa": 0.6, "kinetic_energy_and_motion": "Ti 54%, O 24%, V 22%"}, {"frequency_cm-1": 109, "symmetry": "A″", "allowed_in": "Raman and infrared", "gruneisen_parameter": -0.1, "slope_cm-1_per_GPa": -0.1, "kinetic_energy_and_motion": "Ti 49%, O 31%, V 20%"}, {"frequency_cm-1": 114, "symmetry": "A′", "allowed_in": "Raman and infrared", "gruneisen_parameter": 1.0, "slope_cm-1_per_GPa": 0.6, "kinetic_energy_and_motion": "Ti 48%, O 32%, V 20%"}, {"frequency_cm-1": 165, "symmetry": "A″", "allowed_in": "Raman and infrared", "gruneisen_parameter": 0.9, "slope_cm-1_per_GPa": 0.8, "kinetic_energy_and_motion": "Ti 36%, O 33%, V 31%"}, {"frequency_cm-1": 172, "symmetry": "A′", "allowed_in": "Raman and infrared", "gruneisen_parameter": 1.47, "slope_cm-1_per_GPa": 1.3, "kinetic_energy_and_motion": "Ti 83%"}, {"frequency_cm-1": 176, "symmetry": "A″", "allowed_in": "Raman and infrared", "gruneisen_parameter": 0.43, "slope_cm-1_per_GPa": 0.4, "kinetic_energy_and_motion": "Ti 49%, O 30%, V 21%"}, {"frequency_cm-1": 185, "symmetry": "A″", "allowed_in": "Raman and infrared", "gruneisen_parameter": 1.6, "slope_cm-1_per_GPa": 1.5, "kinetic_energy_and_motion": "Ti 67%, V 17%, O 16%"}, {"frequency_cm-1": 199, "symmetry": "A″", "allowed_in": "Raman and infrared", "gruneisen_parameter": 1.37, "slope_cm-1_per_GPa": 1.4, "kinetic_energy_and_motion": "Ti 53%, V 28%, O 19%"}, {"frequency_cm-1": 200, "symmetry": "A′", "allowed_in": "Raman and infrared", "gruneisen_parameter": 0.23, "slope_cm-1_per_GPa": 0.2, "kinetic_energy_and_motion": "Ti 57%, V 27%, O 17%"}, {"frequency_cm-1": 211, "symmetry": "A′", "allowed_in": "Raman and infrared", "gruneisen_parameter": 0.71, "slope_cm-1_per_GPa": 0.8, "kinetic_energy_and_motion": "Ti 47%, V 42%"}, {"frequency_cm-1": 213, "symmetry": "A′", "allowed_in": "Raman and infrared", "gruneisen_parameter": 1.06, "slope_cm-1_per_GPa": 1.1, "kinetic_energy_and_motion": "Ti 52%, V 32%, O 15%"}, {"frequency_cm-1": 214, "symmetry": "A″", "allowed_in": "Raman and infrared", "gruneisen_parameter": 0.89, "slope_cm-1_per_GPa": 1.0, "kinetic_energy_and_motion": "Ti 66%, V 22%"}, {"frequency_cm-1": 225, "symmetry": "A″", "allowed_in": "Raman and infrared", "gruneisen_parameter": 0.15, "slope_cm-1_per_GPa": 0.2, "kinetic_energy_and_motion": "V 42%, Ti 36%, O 21%"}, {"frequency_cm-1": 232, "symmetry": "A′", "allowed_in": "Raman and infrared", "gruneisen_parameter": 0.68, "slope_cm-1_per_GPa": 0.8, "kinetic_energy_and_motion": "Ti 47%, V 38%"}, {"frequency_cm-1": 235, "symmetry": "A″", "allowed_in": "Raman and infrared", "gruneisen_parameter": 0.77, "slope_cm-1_per_GPa": 0.9, "kinetic_energy_and_motion": "V 46%, Ti 36%, O 18%"}, {"frequency_cm-1": 245, "symmetry": "A′", "allowed_in": "Raman and infrared", "gruneisen_parameter": 0.6, "slope_cm-1_per_GPa": 0.8, "kinetic_energy_and_motion": "V 40%, O 37%, Ti 23%"}, {"frequency_cm-1": 250, "symmetry": "A″", "allowed_in": "Raman and infrared", "gruneisen_parameter": 0.7, "slope_cm-1_per_GPa": 0.9, "kinetic_energy_and_motion": "V 46%, O 28%, Ti 26%"}, {"frequency_cm-1": 254, "symmetry": "A″", "allowed_in": "Raman and infrared", "gruneisen_parameter": 0.47, "slope_cm-1_per_GPa": 0.6, "kinetic_energy_and_motion": "Ti 51%, V 36%"}, {"frequency_cm-1": 256, "symmetry": "A′", "allowed_in": "Raman and infrared", "gruneisen_parameter": 0.33, "slope_cm-1_per_GPa": 0.4, "kinetic_energy_and_motion": "V 51%, Ti 36%"}, {"frequency_cm-1": 265, "symmetry": "A′", "allowed_in": "Raman and infrared", "gruneisen_parameter": 1.31, "slope_cm-1_per_GPa": 1.8, "kinetic_energy_and_motion": "O 47%, Ti 44%"}, {"frequency_cm-1": 266, "symmetry": "A″", "allowed_in": "Raman and infrared", "gruneisen_parameter": 1.1, "slope_cm-1_per_GPa": 1.5, "kinetic_energy_and_motion": "Ti 64%, O 24%"}, {"frequency_cm-1": 274, "symmetry": "A′", "allowed_in": "Raman and infrared", "gruneisen_parameter": 1.14, "slope_cm-1_per_GPa": 1.6, "kinetic_energy_and_motion": "Ti 42%, V 33%, O 25%"}, {"frequency_cm-1": 280, "symmetry": "A″", "allowed_in": "Raman and infrared", "gruneisen_parameter": 0.91, "slope_cm-1_per_GPa": 1.3, "kinetic_energy_and_motion": "O 36%, V 33%, Ti 31%"}, {"frequency_cm-1": 283, "symmetry": "A″", "allowed_in": "Raman and infrared", "gruneisen_parameter": 0.57, "slope_cm-1_per_GPa": 0.8, "kinetic_energy_and_motion": "O 79%"}, {"frequency_cm-1": 285, "symmetry": "A′", "allowed_in": "Raman and infrared", "gruneisen_parameter": 0.33, "slope_cm-1_per_GPa": 0.5, "kinetic_energy_and_motion": "O 50%, Ti 31%, V 19%"}, {"frequency_cm-1": 299, "symmetry": "A″", "allowed_in": "Raman and infrared", "gruneisen_parameter": 1.03, "slope_cm-1_per_GPa": 1.6, "kinetic_energy_and_motion": "Ti 49%, V 33%, O 18%"}, {"frequency_cm-1": 301, "symmetry": "A′", "allowed_in": "Raman and infrared", "gruneisen_parameter": 1.16, "slope_cm-1_per_GPa": 1.8, "kinetic_energy_and_motion": "Ti 38%, V 31%, O 30%"}, {"frequency_cm-1": 307, "symmetry": "A′", "allowed_in": "Raman and infrared", "gruneisen_parameter": 0.64, "slope_cm-1_per_GPa": 1.0, "kinetic_energy_and_motion": "O 48%, V 36%, Ti 17%"}, {"frequency_cm-1": 313, "symmetry": "A′", "allowed_in": "Raman and infrared", "gruneisen_parameter": 1.35, "slope_cm-1_per_GPa": 2.1, "kinetic_energy_and_motion": "O 47%, Ti 36%, V 17%"}, {"frequency_cm-1": 313, "symmetry": "A″", "allowed_in": "Raman and infrared", "gruneisen_parameter": 1.01, "slope_cm-1_per_GPa": 1.6, "kinetic_energy_and_motion": "O 70%, V 22%"}, {"frequency_cm-1": 314, "symmetry": "A′", "allowed_in": "Raman and infrared", "gruneisen_parameter": 1.09, "slope_cm-1_per_GPa": 1.8, "kinetic_energy_and_motion": "O 70%, Ti 21%"}, {"frequency_cm-1": 321, "symmetry": "A″", "allowed_in": "Raman and infrared", "gruneisen_parameter": 0.73, "slope_cm-1_per_GPa": 1.2, "kinetic_energy_and_motion": "Ti 69%, O 27%"}, {"frequency_cm-1": 327, "symmetry": "A′", "allowed_in": "Raman and infrared", "gruneisen_parameter": 0.77, "slope_cm-1_per_GPa": 1.3, "kinetic_energy_and_motion": "O 71%, Ti 18%"}, {"frequency_cm-1": 329, "symmetry": "A′", "allowed_in": "Raman and infrared", "gruneisen_parameter": 1.42, "slope_cm-1_per_GPa": 2.4, "kinetic_energy_and_motion": "O 52%, Ti 39%"}, {"frequency_cm-1": 332, "symmetry": "A″", "allowed_in": "Raman and infrared", "gruneisen_parameter": 1.16, "slope_cm-1_per_GPa": 2.0, "kinetic_energy_and_motion": "O 72%"}, {"frequency_cm-1": 338, "symmetry": "A′", "allowed_in": "Raman and infrared", "gruneisen_parameter": 1.17, "slope_cm-1_per_GPa": 2.0, "kinetic_energy_and_motion": "O 54%, Ti 44%; stretches Ti–O"}, {"frequency_cm-1": 338, "symmetry": "A″", "allowed_in": "Raman and infrared", "gruneisen_parameter": 0.73, "slope_cm-1_per_GPa": 1.3, "kinetic_energy_and_motion": "O 74%, V 16%"}, {"frequency_cm-1": 341, "symmetry": "A′", "allowed_in": "Raman and infrared", "gruneisen_parameter": 1.14, "slope_cm-1_per_GPa": 2.0, "kinetic_energy_and_motion": "O 62%, Ti 31%"}, {"frequency_cm-1": 350, "symmetry": "A″", "allowed_in": "Raman and infrared", "gruneisen_parameter": 1.31, "slope_cm-1_per_GPa": 2.3, "kinetic_energy_and_motion": "O 55%, Ti 32%"}, {"frequency_cm-1": 351, "symmetry": "A′", "allowed_in": "Raman and infrared", "gruneisen_parameter": 1.33, "slope_cm-1_per_GPa": 2.4, "kinetic_energy_and_motion": "O 68%, V 18%"}, {"frequency_cm-1": 355, "symmetry": "A″", "allowed_in": "Raman and infrared", "gruneisen_parameter": 0.97, "slope_cm-1_per_GPa": 1.8, "kinetic_energy_and_motion": "O 75%, Ti 22%"}, {"frequency_cm-1": 358, "symmetry": "A″", "allowed_in": "Raman and infrared", "gruneisen_parameter": 1.27, "slope_cm-1_per_GPa": 2.3, "kinetic_energy_and_motion": "O 48%, Ti 41%"}, {"frequency_cm-1": 362, "symmetry": "A′", "allowed_in": "Raman and infrared", "gruneisen_parameter": 0.61, "slope_cm-1_per_GPa": 1.1, "kinetic_energy_and_motion": "O 51%, Ti 44%"}, {"frequency_cm-1": 367, "symmetry": "A′", "allowed_in": "Raman and infrared", "gruneisen_parameter": 0.87, "slope_cm-1_per_GPa": 1.6, "kinetic_energy_and_motion": "O 49%, Ti 49%"}, {"frequency_cm-1": 375, "symmetry": "A″", "allowed_in": "Raman and infrared", "gruneisen_parameter": 0.96, "slope_cm-1_per_GPa": 1.8, "kinetic_energy_and_motion": "O 73%, Ti 25%"}, {"frequency_cm-1": 376, "symmetry": "A″", "allowed_in": "Raman and infrared", "gruneisen_parameter": 0.79, "slope_cm-1_per_GPa": 1.5, "kinetic_energy_and_motion": "O 66%, Ti 26%"}, {"frequency_cm-1": 379, "symmetry": "A″", "allowed_in": "Raman and infrared", "gruneisen_parameter": 1.06, "slope_cm-1_per_GPa": 2.0, "kinetic_energy_and_motion": "O 85%"}, {"frequency_cm-1": 389, "symmetry": "A′", "allowed_in": "Raman and infrared", "gruneisen_parameter": 1.05, "slope_cm-1_per_GPa": 2.1, "kinetic_energy_and_motion": "O 71%, Ti 16%"}, {"frequency_cm-1": 391, "symmetry": "A′", "allowed_in": "Raman and infrared", "gruneisen_parameter": 1.38, "slope_cm-1_per_GPa": 2.7, "kinetic_energy_and_motion": "O 61%, Ti 35%"}, {"frequency_cm-1": 396, "symmetry": "A″", "allowed_in": "Raman and infrared", "gruneisen_parameter": 1.18, "slope_cm-1_per_GPa": 2.4, "kinetic_energy_and_motion": "Ti 53%, O 34%"}, {"frequency_cm-1": 417, "symmetry": "A′", "allowed_in": "Raman and infrared", "gruneisen_parameter": 1.81, "slope_cm-1_per_GPa": 3.8, "kinetic_energy_and_motion": "O 82%; stretches Ti–O"}, {"frequency_cm-1": 422, "symmetry": "A″", "allowed_in": "Raman and infrared", "gruneisen_parameter": 1.71, "slope_cm-1_per_GPa": 3.7, "kinetic_energy_and_motion": "O 62%, Ti 28%; stretches Ti–O"}, {"frequency_cm-1": 425, "symmetry": "A′", "allowed_in": "Raman and infrared", "gruneisen_parameter": 1.62, "slope_cm-1_per_GPa": 3.5, "kinetic_energy_and_motion": "O 88%; stretches Ti–O"}, {"frequency_cm-1": 427, "symmetry": "A″", "allowed_in": "Raman and infrared", "gruneisen_parameter": 1.8, "slope_cm-1_per_GPa": 3.9, "kinetic_energy_and_motion": "O 89%; stretches Ti–O"}, {"frequency_cm-1": 441, "symmetry": "A′", "allowed_in": "Raman and infrared", "gruneisen_parameter": 1.79, "slope_cm-1_per_GPa": 4.0, "kinetic_energy_and_motion": "O 90%; stretches Ti–O"}, {"frequency_cm-1": 443, "symmetry": "A″", "allowed_in": "Raman and infrared", "gruneisen_parameter": 1.68, "slope_cm-1_per_GPa": 3.8, "kinetic_energy_and_motion": "O 89%; stretches Ti–O"}, {"frequency_cm-1": 448, "symmetry": "A″", "allowed_in": "Raman and infrared", "gruneisen_parameter": 1.47, "slope_cm-1_per_GPa": 3.4, "kinetic_energy_and_motion": "O 85%"}, {"frequency_cm-1": 452, "symmetry": "A′", "allowed_in": "Raman and infrared", "gruneisen_parameter": 1.73, "slope_cm-1_per_GPa": 4.0, "kinetic_energy_and_motion": "O 85%; stretches Ti–O"}, {"frequency_cm-1": 457, "symmetry": "A′", "allowed_in": "Raman and infrared", "gruneisen_parameter": 1.78, "slope_cm-1_per_GPa": 4.1, "kinetic_energy_and_motion": "O 82%; stretches Ti–O"}, {"frequency_cm-1": 457, "symmetry": "A″", "allowed_in": "Raman and infrared", "gruneisen_parameter": 1.56, "slope_cm-1_per_GPa": 3.6, "kinetic_energy_and_motion": "O 89%; stretches Ti–O"}, {"frequency_cm-1": 461, "symmetry": "A′", "allowed_in": "Raman and infrared", "gruneisen_parameter": 1.45, "slope_cm-1_per_GPa": 3.4, "kinetic_energy_and_motion": "O 85%; stretches Ti–O"}, {"frequency_cm-1": 471, "symmetry": "A″", "allowed_in": "Raman and infrared", "gruneisen_parameter": 1.72, "slope_cm-1_per_GPa": 4.1, "kinetic_energy_and_motion": "O 85%"}, {"frequency_cm-1": 473, "symmetry": "A′", "allowed_in": "Raman and infrared", "gruneisen_parameter": 1.81, "slope_cm-1_per_GPa": 4.3, "kinetic_energy_and_motion": "O 89%"}, {"frequency_cm-1": 478, "symmetry": "A″", "allowed_in": "Raman and infrared", "gruneisen_parameter": 1.58, "slope_cm-1_per_GPa": 3.8, "kinetic_energy_and_motion": "O 92%"}, {"frequency_cm-1": 485, "symmetry": "A′", "allowed_in": "Raman and infrared", "gruneisen_parameter": 1.51, "slope_cm-1_per_GPa": 3.7, "kinetic_energy_and_motion": "O 78%, Ti 20%; stretches Ti–O"}, {"frequency_cm-1": 488, "symmetry": "A″", "allowed_in": "Raman and infrared", "gruneisen_parameter": 1.36, "slope_cm-1_per_GPa": 3.4, "kinetic_energy_and_motion": "O 92%; stretches Ti–O"}, {"frequency_cm-1": 497, "symmetry": "A′", "allowed_in": "Raman and infrared", "gruneisen_parameter": 1.34, "slope_cm-1_per_GPa": 3.4, "kinetic_energy_and_motion": "O 94%; stretches Ti–O"}, {"frequency_cm-1": 528, "symmetry": "A″", "allowed_in": "Raman and infrared", "gruneisen_parameter": 1.24, "slope_cm-1_per_GPa": 3.3, "kinetic_energy_and_motion": "O 93%; stretches Ti–O"}, {"frequency_cm-1": 529, "symmetry": "A′", "allowed_in": "Raman and infrared", "gruneisen_parameter": 0.98, "slope_cm-1_per_GPa": 2.6, "kinetic_energy_and_motion": "O 91%; stretches Ti–O"}, {"frequency_cm-1": 537, "symmetry": "A″", "allowed_in": "Raman and infrared", "gruneisen_parameter": 1.07, "slope_cm-1_per_GPa": 2.9, "kinetic_energy_and_motion": "O 93%; stretches Ti–O"}, {"frequency_cm-1": 538, "symmetry": "A′", "allowed_in": "Raman and infrared", "gruneisen_parameter": 1.17, "slope_cm-1_per_GPa": 3.2, "kinetic_energy_and_motion": "O 94%; stretches Ti–O"}, {"frequency_cm-1": 547, "symmetry": "A″", "allowed_in": "Raman and infrared", "gruneisen_parameter": 1.63, "slope_cm-1_per_GPa": 4.5, "kinetic_energy_and_motion": "O 93%; stretches Ti–O"}, {"frequency_cm-1": 552, "symmetry": "A′", "allowed_in": "Raman and infrared", "gruneisen_parameter": 1.67, "slope_cm-1_per_GPa": 4.7, "kinetic_energy_and_motion": "O 93%; stretches Ti–O"}, {"frequency_cm-1": 558, "symmetry": "A′", "allowed_in": "Raman and infrared", "gruneisen_parameter": 1.56, "slope_cm-1_per_GPa": 4.4, "kinetic_energy_and_motion": "O 91%; stretches Ti–O"}, {"frequency_cm-1": 561, "symmetry": "A″", "allowed_in": "Raman and infrared", "gruneisen_parameter": 1.57, "slope_cm-1_per_GPa": 4.5, "kinetic_energy_and_motion": "O 89%; stretches Ti–O"}, {"frequency_cm-1": 565, "symmetry": "A″", "allowed_in": "Raman and infrared", "gruneisen_parameter": 1.76, "slope_cm-1_per_GPa": 5.0, "kinetic_energy_and_motion": "O 93%; stretches Ti–O"}, {"frequency_cm-1": 568, "symmetry": "A′", "allowed_in": "Raman and infrared", "gruneisen_parameter": 1.73, "slope_cm-1_per_GPa": 5.0, "kinetic_energy_and_motion": "O 94%; stretches Ti–O"}, {"frequency_cm-1": 571, "symmetry": "A′", "allowed_in": "Raman and infrared", "gruneisen_parameter": 1.49, "slope_cm-1_per_GPa": 4.3, "kinetic_energy_and_motion": "O 93%; stretches Ti–O"}, {"frequency_cm-1": 571, "symmetry": "A″", "allowed_in": "Raman and infrared", "gruneisen_parameter": 1.52, "slope_cm-1_per_GPa": 4.4, "kinetic_energy_and_motion": "O 94%; stretches Ti–O"}, {"frequency_cm-1": 585, "symmetry": "A″", "allowed_in": "Raman and infrared", "gruneisen_parameter": 1.46, "slope_cm-1_per_GPa": 4.3, "kinetic_energy_and_motion": "O 91%; stretches Ti–O"}, {"frequency_cm-1": 586, "symmetry": "A′", "allowed_in": "Raman and infrared", "gruneisen_parameter": 1.42, "slope_cm-1_per_GPa": 4.2, "kinetic_energy_and_motion": "O 91%; stretches Ti–O"}, {"frequency_cm-1": 632, "symmetry": "A″", "allowed_in": "Raman and infrared", "gruneisen_parameter": 0.86, "slope_cm-1_per_GPa": 2.8, "kinetic_energy_and_motion": "O 89%; stretches Ti–O"}, {"frequency_cm-1": 635, "symmetry": "A′", "allowed_in": "Raman and infrared", "gruneisen_parameter": 0.89, "slope_cm-1_per_GPa": 2.9, "kinetic_energy_and_motion": "O 93%; stretches Ti–O"}, {"frequency_cm-1": 654, "symmetry": "A″", "allowed_in": "Raman and infrared", "gruneisen_parameter": 0.78, "slope_cm-1_per_GPa": 2.6, "kinetic_energy_and_motion": "O 92%; stretches Ti–O"}, {"frequency_cm-1": 656, "symmetry": "A″", "allowed_in": "Raman and infrared", "gruneisen_parameter": 0.69, "slope_cm-1_per_GPa": 2.3, "kinetic_energy_and_motion": "O 76%, Ti 23%; stretches Ti–O"}, {"frequency_cm-1": 661, "symmetry": "A′", "allowed_in": "Raman and infrared", "gruneisen_parameter": 0.7, "slope_cm-1_per_GPa": 2.4, "kinetic_energy_and_motion": "O 87%; stretches Ti–O"}], "bulk_modulus_GPa": 197, "percent_change_of_axes_for_1_percent_of_volume": {"a": 0.32, "b": 0.32, "c": 0.37}}, "structure": {"cell": {"a": 8.812, "b": 5.121, "c": 14.045, "beta": 90.64}, "sites": [["Ti", "4a", 0, 0.0002, 0], ["Ti", "4a", 0.0005, 0.0136, 0.295], ["Ti", "4a", 0.3325, 0.0097, 0.134], ["Ti", "4a", 0.3393, 0.0008, 0.8361], ["V", "4a", 0.1687, 0.4951, 0.4676], ["V", "4a", 0.171, 0.4874, 0.661], ["O", "4a", 0.0123, 0.3241, 0.5641], ["O", "4a", 0.1495, 0.1365, 0.398], ["O", "4a", 0.1665, 0.1844, 0.0653], ["O", "4a", 0.1782, 0.1336, 0.737], ["O", "4a", 0.334, 0.3411, 0.5632], ["O", "4a", 0.3437, 0.3186, 0.2356], ["O", "4a", 0.3567, 0.3516, 0.8992], ["O", "4a", 0.4841, 0.1583, 0.7313], ["O", "4a", 0.4973, 0.1987, 0.3964]], "relaxed_in": "r²SCAN+U (U = 1.4 eV on Ti and 1 eV on V)", "starting_structure": "a calculated one from the Alexandria database"}, "ground_state": {"method": "r²SCAN+U", "program": "dft", "energy_above_hull_meV_per_atom": 9, "magnetic_order": "antiferromagnetic"}, "notes_on_the_results": {"notes": ["A separate calculation of its harmonic spectrum, by frozen waves, found no imaginary mode at its own wavevectors.", "The remaining notes are on the crystal's structure and ground state.", "The crystal's relaxation began in space group P-3c1 with 30 atoms in the primitive cell, and didn't keep that symmetry."]}, "run_times": {"this_property": ["r²SCAN+U relaxation in a fixed cell, 7 runs (60 atoms, 60 k-points, spin-polarised): from 3.0 min (1 step) to 13 min (8 steps) on 16 vCPUs (AMD EPYC), summing to 74 min.", "r²SCAN+U finite-difference Γ-point phonons with their ground state, 3 runs (60 atoms, 36 k-points, spin-polarised): 2.0 to 4.0 h each on 16 vCPUs (AMD EPYC), summing to 8.1 h.", "Together these used 149 vCPU-hours."]}}